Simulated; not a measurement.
{"formula": "Rb2BiWO4(PO4)", "space_group": "Ibca", "property": "electric field gradients and quadrupole couplings", "method": {"name": "r²SCAN", "program": "dft", "known_error": "In our tests on 74 crystals, 83 quadrupole couplings of various elements lay typically 10% from the measured ones, and within 25% four times in five, though small ones can be far off."}, "notes": ["The gradients are for atoms at rest. Vzz is the tensor's principal value of largest size. A coupling is the size of eQVzz/h, for the isotope's tabulated quadrupole moment Q (Stone, IAEA, INDC(NDS)-0833, 2021, and for Bi arXiv:2503.19488). A site's number counts its element's sites in the structure's order. The gradients are calculated with harder PAW data than usual, which can change the gradients at elements other than Bi by about a tenth.", "Spin–orbit coupling is left out, which can move the gradients at and beside Bi and W. In our tests it moved some heavy elements' by next to nothing, and Bi's in Bi₂Se₃ by over half.", "The remaining notes are on the crystal's structure and ground state.", "With spin–orbit coupling a gap in r²SCAN is usually too narrow, so it needn't be nearer the real one than the gap without."], "caution": "Some of these results are doubtful; see the notes after them.", "structure": {"cell": {"a": 7.1, "b": 12.523, "c": 20.531}, "sites": [["Rb", "16f", 0.0342, 0.082, 0.1575], ["Bi", "8d", 0.25, 0.3319, 0], ["W", "8e", 0, 0.25, 0.3371], ["P", "8d", 0.25, 0.073, 0], ["O", "16f", 0.0618, 0.1392, 0.7881], ["O", "16f", 0.0813, 0.15, 0.0099], ["O", "16f", 0.2017, 0.2166, 0.3859], ["O", "16f", 0.2245, 0.0007, 0.5593]], "relaxed_in": "r²SCAN", "starting_structure": "a calculated one from the Materials Project"}, "values": {"sites": {"Rb": {"Vzz_1e21_V_per_m2": -5.43, "asymmetry": 0.5, "isotope": "87Rb", "quadrupole_coupling_size_MHz": 17.5, "highest_NQR_line_MHz": 9.12}, "Bi": {"Vzz_1e21_V_per_m2": -5.46, "asymmetry": 0.91, "Vzz_axis": "along b", "isotope": "209Bi", "quadrupole_coupling_size_MHz": 55.7, "highest_NQR_line_MHz": 8.63}, "W": {"Vzz_1e21_V_per_m2": 5.99, "asymmetry": 0.7}, "P": {"Vzz_1e21_V_per_m2": 1.47, "asymmetry": 0.32}, "O1": {"Vzz_1e21_V_per_m2": 0.99, "asymmetry": 0.93, "isotope": "17O", "quadrupole_coupling_size_MHz": 0.613, "highest_NQR_line_MHz": 0.164}, "O2": {"Vzz_1e21_V_per_m2": 8.48, "asymmetry": 0.3, "isotope": "17O", "quadrupole_coupling_size_MHz": 5.25, "highest_NQR_line_MHz": 1.55}, "O3": {"Vzz_1e21_V_per_m2": 3.12, "asymmetry": 0.8, "isotope": "17O", "quadrupole_coupling_size_MHz": 1.93, "highest_NQR_line_MHz": 0.528}, "O4": {"Vzz_1e21_V_per_m2": 7.32, "asymmetry": 0.53, "isotope": "17O", "quadrupole_coupling_size_MHz": 4.53, "highest_NQR_line_MHz": 1.3}}}, "ground_state": {"method": "r²SCAN", "program": "dft", "energy_above_hull_meV_per_atom": 0, "magnetic_order": "none"}, "notes_on_the_results": {"notes": ["By Löwdin's projections, Bi's p orbital along the axis of Vzz holds 0.47 electrons, and the two across it 0.47 each on average. These counts move charge from anions to cations, so they compare only between sites with like neighbours, and to about 0.03 electron. In our tests an imbalance of under 0.2 electron followed the gradient poorly.", "Where the asymmetry is near 1, Vzz's sign and axis say little.", "The remaining notes are on the crystal's structure and ground state.", "The ground state's band edges weren't searched for again with spin–orbit coupling, so its gap with that may be too wide.", "Without spin–orbit coupling, a wide gap in r²SCAN of an oxide of Bi is typically within about 10% of the measured edge of absorption."]}, "run_times": {"this_property": ["r²SCAN single point with electric field gradients (52 atoms, 48 k-points, 800 eV cutoff): 1.7 min on 16 vCPUs (AMD EPYC).", "r²SCAN single point (52 atoms, 48 k-points): 45 s on 16 vCPUs (AMD EPYC).", "Together these used 39 vCPU-minutes."]}}